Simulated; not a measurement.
{"material": "amorphous Sb₃₇Ge₁₀Te₅₃", "family": "selector and phase-change alloys", "design": {"base": "Te", "second": "Sb", "second_percent": 37, "third": "Ge", "third_percent": 10, "fourth": null, "fourth_percent": 0}, "nominal_atomic_percent": {"Ge": 10.0, "Sb": 37.0, "Te": 53.0}, "method": "One cell of this glass, which learned potentials quenched from the melt and DFT then relaxed. One cell's values scatter about the glass's. The melts were cooled under a load, which was chosen to bring six trial glasses near their measured densities. So fast a quench leaves more disorder than a real glass has, and the composition may really crystallise or unmix. VASP then calculated the cells in r²SCAN+rVV10 at one k-point, without spin. A cell counts as relaxed if no force is over 0.15 eV/Å. A learned potential proposes how the ions follow a strain or a field, and directions in which it slides are pinned. That can leave one cell's modulus a fifth too high. The moduli are Voigt's averages, an upper bound. Neighbours are counted within 0.4 Å of the sum of their covalent radii but not across four-membered rings, and their means are over the atoms. The mean bond length averages each kind of bond's median. The formation energy is from the elements' crystals and molecules, whose runs had their own cutoff and k-meshes, with no correction. The electrons' responses are plain r²SCAN's. The spectrum is of independent electrons on a finer mesh, with the empty bands raised by HSE06's shift. Tauc's line is fitted where α is 100,000 to 400,000 per cm. The index is at 1550 nm, from that spectrum alone. The index leaves out the defects' absorption, below the Tauc gap or under 0.25 eV in r²SCAN. A nearly gapless cell's index can be a fifth from the others'.", "check_against_measurements": {"summary": "Against measurements on chalcogenide films and glasses, this method's mean error, and its root-mean-square error in a change, were: density 3% low and 4% (32 cases, and 1 with no value); Young's modulus 14% low and 20% (32 cases); index 7% high and 11% (18 cases); dielectric constant κ 4% high and 24% (8 cases, and 2 with no value); Tauc gap 22% low and 29% (27 cases). Over amorphous materials of all sorts, they were 1% high and 2% for 50 bond lengths, and 1% high and 13% for 53 coordination numbers. Between like materials the Tauc gap did no better than predicting no change. There were too few cases to judge dielectric constant κ. No formation energy or thermal conductivity was compared.", "properties": {"density": {"bar": "met", "least_change_taken_as_resolved": "10%"}, "Young's modulus": {"bar": "missed, with an error in a change of 20%, against a bar of 13% and 44% for predicting no change", "least_change_taken_as_resolved": "22%"}, "refractive index": {"bar": "missed, with an error in a change of 11%, against a bar of 3.5% and 22% for predicting no change", "least_change_taken_as_resolved": "13%"}, "mean bond length": {"bar": "missed, with an error in a change of 2.7% among films, against a bar of 2% and 22% for predicting no change", "least_change_taken_as_resolved": "4%"}, "mean coordination number": {"bar": "missed, with an error in a change of 13% (15% among films), against a bar of 10% and 69% for predicting no change", "least_change_taken_as_resolved": "17%"}}, "failed": {"Tauc gap, between like materials": "an error in a change of 29%, against a bar of 9% and 24% for predicting no change"}}, "atoms_in_the_cell": {"Ge": 10, "Sb": 36, "Te": 52}, "density_g_per_cm3": 5.85, "youngs_modulus_gpa": 25.549, "mean_coordination": 2.857, "mean_bond_length_angstrom": 2.87, "formation_energy_ev_per_atom": 0.021, "refractive_index": 5.348, "tauc_gap_ev": 0.487, "bulk_modulus_gpa": 17.776, "shear_modulus_gpa": 10.135, "hse06_gap_between_levels_at_gamma_ev": 0.548, "failures": ["It gave no response to a field. Its gap in r²SCAN is under 0.25 eV, which is too narrow for a finite field."], "structure_from_the_learned_potential": {"cubic_cell_side_angstrom": 14.844, "positions_angstrom": {"Ge": [[14.477, 2.976, 12.938], [14.593, 0.695, 6.916], [1.631, 2.533, 3.799], [13.439, 6.409, 0.4], [12.781, 4.858, 13.404], [0.947, 4.512, 7.289], [11.67, 3.036, 1.7], [6.692, 8.318, 10.843], [3.361, 3.825, 10.332], [4.214, 12.91, 10.499]], "Sb": [[6.07, 9.411, 2.023], [2.658, 8.3, 6.318], [7.805, 1.121, 10.0], [14.366, 10.954, 0.188], [11.612, 6.074, 11.334], [11.907, 12.862, 3.464], [0.044, 11.43, 7.437], [9.017, 5.561, 3.695], [8.757, 7.349, 5.953], [13.589, 4.74, 2.474], [6.308, 9.887, 14.021], [8.286, 13.952, 5.714], [11.297, 1.253, 11.843], [8.164, 11.568, 2.1], [7.265, 11.336, 8.27], [12.125, 3.242, 8.432], [12.698, 1.08, 0.196], [5.282, 4.16, 2.916], [10.988, 11.232, 7.466], [4.316, 12.047, 14.171], [10.188, 9.889, 11.552], [8.545, 13.313, 13.41], [4.733, 13.42, 3.331], [3.71, 1.427, 6.99], [7.139, 5.438, 14.591], [7.949, 3.298, 6.471], [9.461, 14.432, 3.058], [3.321, 3.539, 14.104], [6.313, 1.274, 12.575], [6.321, 6.059, 9.156], [13.223, 8.691, 9.236], [0.937, 12.925, 1.866], [3.784, 12.37, 6.747], [0.718, 13.463, 12.347], [12.227, 8.929, 3.066], [1.693, 6.099, 2.985]], "Te": [[1.743, 0.089, 5.104], [12.495, 13.722, 6.105], [6.233, 0.806, 4.701], [7.361, 3.113, 1.304], [9.859, 13.806, 10.879], [10.048, 11.273, 14.661], [9.508, 5.303, 7.797], [3.336, 10.984, 1.73], [3.792, 0.603, 11.535], [5.994, 13.883, 8.605], [4.663, 8.134, 12.545], [10.465, 4.342, 14.616], [12.908, 8.527, 12.099], [1.605, 2.275, 8.816], [12.975, 12.869, 13.447], [9.707, 1.246, 7.231], [2.053, 13.386, 8.827], [13.195, 0.92, 9.672], [5.725, 4.039, 12.261], [13.688, 0.151, 2.646], [8.233, 7.448, 1.748], [8.752, 7.581, 12.448], [0.497, 3.116, 0.67], [13.775, 5.422, 9.525], [1.443, 10.773, 12.918], [9.634, 3.315, 10.87], [3.788, 1.877, 2.285], [12.925, 9.584, 6.211], [9.762, 0.691, 14.653], [4.339, 5.827, 0.685], [3.516, 6.326, 9.262], [9.942, 8.816, 8.894], [1.6, 4.846, 12.232], [4.666, 10.151, 8.319], [12.756, 11.595, 9.664], [0.266, 7.072, 5.274], [6.175, 13.75, 0.862], [1.912, 10.813, 5.142], [1.199, 9.326, 9.008], [7.295, 11.062, 11.12], [13.751, 3.124, 5.961], [5.945, 3.01, 8.549], [10.505, 2.193, 3.882], [11.453, 8.089, 0.501], [6.349, 11.554, 4.731], [9.867, 10.172, 4.048], [0.859, 7.718, 0.733], [3.178, 3.926, 5.656], [6.05, 6.763, 6.467], [11.722, 6.37, 4.313], [3.947, 7.602, 3.752], [1.973, 14.525, 14.658]]}}, "structure_relaxed_by_dft": {"cubic_cell_side_angstrom": 14.939, "positions_angstrom": {"Ge": [[14.663, 3.216, 12.772], [0.036, 0.701, 7.349], [1.668, 2.566, 3.888], [13.48, 6.556, 0.413], [12.935, 5.035, 13.424], [1.057, 4.462, 7.438], [11.909, 3.206, 1.686], [6.751, 8.41, 10.909], [3.6, 3.899, 10.423], [4.26, 13.024, 10.647]], "Sb": [[5.654, 9.249, 1.902], [2.682, 8.361, 6.469], [7.923, 1.121, 9.973], [14.18, 11.05, 0.174], [11.593, 6.134, 11.392], [11.797, 12.789, 3.45], [0.023, 11.468, 7.53], [9.534, 5.15, 3.613], [9.208, 7.052, 5.918], [13.912, 4.829, 2.415], [6.143, 9.996, 14.075], [8.069, 13.912, 5.683], [11.311, 1.267, 12.224], [8.071, 11.668, 2.144], [7.385, 11.359, 8.357], [12.214, 3.045, 8.508], [13.124, 1.21, 0.377], [5.372, 4.301, 2.913], [11.07, 11.361, 7.239], [4.157, 12.114, 14.259], [10.173, 10.009, 11.534], [8.546, 13.489, 13.513], [4.59, 13.688, 3.254], [3.883, 1.417, 6.972], [7.437, 5.717, 0.034], [8.118, 3.343, 6.473], [9.29, 14.212, 3.068], [3.628, 3.73, 14.085], [6.411, 1.339, 12.55], [6.531, 6.159, 9.123], [13.12, 8.676, 9.196], [0.737, 13.003, 1.861], [3.823, 12.442, 6.825], [0.518, 13.475, 12.335], [12.23, 8.93, 3.009], [1.813, 6.344, 2.895]], "Te": [[1.865, 0.114, 5.152], [12.508, 13.672, 6.065], [6.202, 0.889, 4.647], [7.427, 3.181, 1.335], [10.006, 13.947, 11.042], [10.052, 11.462, 14.802], [9.685, 5.202, 7.99], [3.174, 11.174, 1.815], [3.841, 0.625, 11.672], [6.052, 13.924, 8.743], [4.636, 8.216, 12.515], [10.636, 4.247, 14.576], [12.891, 8.591, 12.103], [1.78, 2.228, 8.951], [12.869, 12.963, 13.449], [9.747, 1.164, 7.06], [2.019, 13.378, 8.979], [13.152, 0.611, 9.661], [5.899, 4.157, 12.342], [13.562, 0.223, 2.959], [7.881, 7.423, 2.296], [8.767, 7.736, 12.608], [0.481, 3.046, 0.475], [13.769, 5.362, 9.618], [1.232, 10.827, 13.076], [9.72, 3.282, 11.004], [3.793, 2.083, 2.219], [13.057, 9.642, 6.186], [9.778, 0.766, 14.713], [4.519, 6.058, 0.661], [3.692, 6.361, 9.229], [9.816, 8.878, 8.899], [1.762, 5.039, 12.292], [4.783, 10.198, 8.352], [12.707, 11.61, 9.611], [0.441, 6.997, 5.31], [6.151, 13.768, 0.814], [1.927, 10.847, 5.264], [1.038, 9.262, 9.078], [7.288, 11.145, 11.215], [13.972, 3.02, 6.164], [6.081, 3.049, 8.572], [10.79, 2.481, 3.899], [11.238, 7.928, 0.611], [6.158, 11.704, 4.641], [9.918, 10.213, 4.107], [0.732, 8.014, 0.716], [3.239, 3.945, 5.714], [6.413, 6.882, 6.413], [12.081, 6.352, 4.336], [4.132, 7.661, 3.996], [1.736, 14.574, 14.719]]}}, "run_times": ["melt and quench on a learned NEP in LAMMPS, and an anneal on PET-MAD-S 1.6, 6 runs (98 to 102 atoms): 1,054 to 1,480 s each on 4 vCPUs (AMD EPYC).", "r²SCAN+rVV10 relaxation in VASP, 6 runs (98 to 102 atoms): 763 to 1,452 s each on 16 vCPUs (AMD EPYC, Intel Xeon).", "a step, with no result, 4 runs: 76 to 20,633 s each on 16 vCPUs (AMD EPYC, Intel Xeon).", "r²SCAN+rVV10 elastic constants in VASP, 6 runs (98 to 102 atoms): 1,196 to 2,153 s each on 16 vCPUs (AMD EPYC, Intel Xeon).", "HSE06 levels in VASP, 4 runs (98 to 102 atoms): 171 to 269 s each on 16 vCPUs (AMD EPYC).", "r²SCAN optical spectrum in VASP, 4 runs (98 to 102 atoms): 430 to 812 s each on 16 vCPUs (AMD EPYC, Intel Xeon)."]}